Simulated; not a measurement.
{"material": "amorphous Ga₁₁Sb₇Se₈₂", "family": "selector and phase-change alloys", "design": {"base": "Se", "second": "Sb", "second_percent": 7, "third": "Ga", "third_percent": 11, "fourth": null, "fourth_percent": 0}, "nominal_atomic_percent": {"Ga": 11.0, "Sb": 7.0, "Se": 82.0}, "method": "One cell of this glass. A learned potential (a NEP) made a melt of about 100 atoms at 1400 K. The DFT code then cooled it on r²SCAN+rVV10's own forces, from 1200 to 300 K at 14 K/ps under 0.3 GPa, at Γ, with large-core PAW datasets, a cutoff of 300 eV, a smearing of 0.15 eV, steps of 10 fs and a loose convergence of the electrons. It then relaxed the atoms and the volume at 0 K, with its usual datasets. One cell's values scatter about the glass's. The load was chosen to bring six trial glasses near their measured densities when a learned potential cooled them. So fast a quench leaves more disorder than a real glass has, and the composition may really crystallise or unmix. The DFT code calculated the cells in r²SCAN+rVV10 at Γ, without spin. A cell counts as relaxed if no force is over 0.15 eV/Å. A learned potential proposes how the ions follow a strain or a field, and directions in which it slides are pinned. That can leave one cell's modulus a fifth too high. The moduli are Voigt's averages, an upper bound. Neighbours are counted within 0.4 Å of the sum of their covalent radii but not across four-membered rings, and their means are over the atoms. The mean bond length averages each kind of bond's median. The formation energy is from the elements' crystals, in the same build and at the same cutoff but on their own k-meshes, with no correction. The electrons' responses are plain r²SCAN's. ε∞ and the Born charges are by perturbation theory, on a shifted 2×2×2 mesh. The spectrum is the DFT code's, of independent electrons on a 2×2×2 mesh, with the empty bands raised by HSE06's shift. Tauc's line is fitted where α is 100,000 to 400,000 per cm. The index is at 1550 nm, from that spectrum alone. The index leaves out the defects' absorption, below the Tauc gap or under 0.25 eV in r²SCAN. From that cut up to the foot of the range of Tauc's fit, or to 0.2 eV above the cut if that is higher, ε₂ is capped by a curve of Tauc's form, (1 − cut/E)², which is scaled to meet the spectrum there, so that ε₂ falls to zero with no step. That shape is a choice. The cut, and the share of ε₂ that the cap keeps, are the whole glass's. A nearly gapless cell's index can be a fifth from the others'. In plain r²SCAN this cell's gap is 1.17 eV at Γ, but 1.12 eV on the spectrum's mesh, so a gap at Γ overstates its band gap.", "check_against_measurements": "None of these values has been checked against measurements.", "atoms_in_the_cell": {"Ga": 11, "Sb": 7, "Se": 82}, "density_g_per_cm3": 4.564, "youngs_modulus_gpa": null, "mean_coordination": 2.42, "mean_bond_length_angstrom": 2.43, "formation_energy_ev_per_atom": -0.139, "static_dielectric_constant": 12.361, "refractive_index": 2.775, "tauc_gap_ev": null, "bulk_modulus_gpa": null, "shear_modulus_gpa": null, "electronic_dielectric_constant": 7.876, "hse06_gap_between_levels_at_gamma_ev": 1.72, "failures": [], "structure_relaxed_by_dft": {"cubic_cell_side_angstrom": 14.334, "positions_angstrom": {"Ga": [[11.169, 3.55, 13.504], [2.361, 0.961, 2.13], [2.722, 2.177, 7.765], [6.089, 1.945, 1.059], [7.088, 12.834, 8.614], [8.14, 9.89, 9.589], [3.714, 0.12, 13.3], [0.721, 0.671, 5.383], [9.339, 0.636, 0.235], [4.963, 0.376, 10.169], [0.538, 13.324, 13.726]], "Sb": [[0.093, 13.895, 8.565], [5.724, 8.633, 5.621], [2.281, 9.7, 3.751], [0.944, 6.005, 2.651], [7.769, 7.904, 13.396], [6.802, 14.208, 3.727], [8.458, 3.186, 10.987]], "Se": [[6.051, 9.155, 10.497], [3.68, 12.364, 0.592], [13.268, 4.341, 0.089], [5.301, 11.196, 11.348], [4.7, 12.369, 9.286], [1.68, 7.359, 4.768], [3.435, 7.799, 12.158], [0.232, 0.665, 1.058], [9.806, 9.752, 4.027], [0.412, 10.842, 9.964], [12.718, 5.698, 3.121], [13.758, 9.362, 8.385], [8.759, 12.095, 10.073], [5.495, 4.601, 12.113], [7.509, 3.498, 14.173], [2.851, 4.453, 6.979], [3.735, 2.096, 0.406], [9.457, 7.316, 0.96], [3.3, 2.111, 10.112], [5.809, 1.942, 6.951], [3.981, 10.522, 5.605], [9.912, 8.94, 12.325], [1.588, 11.304, 0.25], [9.754, 8.172, 10.111], [0.588, 4.241, 11.101], [3.993, 0.422, 6.696], [1.196, 12.882, 6.449], [6.946, 10.304, 14.132], [12.848, 12.853, 12.344], [11.577, 10.155, 8.107], [13.939, 12.587, 2.846], [13.204, 5.758, 11.069], [11.486, 2.875, 5.138], [12.427, 1.997, 3.174], [11.856, 13.806, 8.039], [8.996, 0.293, 5.086], [11.055, 13.629, 1.19], [6.282, 2.368, 3.391], [9.199, 2.641, 4.749], [9.915, 2.437, 8.855], [3.587, 13.309, 2.752], [13.485, 10.45, 11.92], [7.483, 12.135, 6.372], [5.852, 0.086, 12.329], [9.605, 0.79, 12.149], [6.987, 0.93, 8.86], [3.538, 5.641, 12.942], [14.068, 7.672, 12.194], [1.851, 14.099, 11.917], [3.036, 8.776, 8.442], [13.324, 10.546, 3.823], [1.893, 2.241, 4.052], [7.867, 4.395, 7.28], [11.9, 1.548, 12.375], [12.882, 14.266, 4.354], [12.267, 7.261, 4.81], [6.424, 5.351, 5.67], [11.672, 11.969, 6.616], [7.328, 5.492, 9.315], [4.688, 7.281, 7.516], [12.997, 7.883, 14.308], [11.12, 12.045, 13.844], [9.959, 4.965, 12.009], [5.217, 4.075, 9.817], [11.6, 9.598, 2.504], [4.424, 3.968, 5.323], [2.232, 7.38, 10.089], [7.162, 14.069, 0.983], [9.53, 2.956, 1.03], [8.155, 6.323, 2.713], [3.831, 8.718, 1.863], [0.734, 8.128, 1.093], [4.391, 6.666, 2.957], [11.296, 5.861, 8.123], [6.131, 5.716, 1.678], [8.504, 11.387, 2.987], [6.624, 10.245, 2.123], [13.152, 6.41, 6.8], [0.283, 1.974, 7.435], [7.816, 9.87, 6.963], [0.188, 2.855, 13.113], [11.836, 3.716, 8.997]]}}, "notes_on_the_results": {"why_null": "Values of tauc_gap_ev that aren't known to be sound are left out. Values of youngs_modulus_gpa, bulk_modulus_gpa and shear_modulus_gpa that aren't known to be sound are left out."}, "run_times": ["melt and quench on a learned NEP in LAMMPS, and an anneal on PET-MAD-S 1.6, of which only 4 hot melts are used here, 6 runs (100 atoms): 1,021 to 1,229 s each on 4 vCPUs (AMD EPYC).", "r²SCAN+rVV10 dynamics in the DFT code, for one of a quench's four stages, 16 runs (100 atoms): 197 to 403 s each on one H100.", "r²SCAN+rVV10 relaxation, 4 runs (100 atoms): 180 to 300 s each on 8 vCPUs (Intel Xeon).", "r²SCAN optical spectrum and HSE06 levels in the DFT code, 4 runs (100 atoms): 99 to 440 s each on 16 vCPUs (AMD EPYC, Intel Xeon).", "r²SCAN+rVV10 elastic constants in the DFT code, with the ions' moves proposed by the learned potential PET-MAD-S 1.6, 4 runs (100 atoms): 261 to 904 s each on 16 vCPUs (AMD EPYC, Intel Xeon).", "r²SCAN response to a field in the DFT code, 4 runs (100 atoms): 21 to 37 s each on one H100.", "r²SCAN+rVV10 force constants in the DFT code, along moves proposed by the learned potential PET-MAD-S 1.6, 4 runs (100 atoms): 124 to 482 s each on 16 vCPUs (AMD EPYC, Intel Xeon)."]}